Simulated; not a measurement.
{"formula": "Sr3V2O8", "space_group": "R-3m", "property": "orbital make-up of the electronic states", "method": {"name": "r²SCAN, with Löwdin's projections of the states", "program": "our DFT code", "known_error": "In our tests on 61 crystals, our DFT code and VASP agreed within 0.05 eV on a centre and 1 point on a share nine times in ten, but another choice of orbitals often changes a share by 10 to 60% of itself, and typically moves a centre by 0.1 eV, or by 0.3 for an early metal's d and 0.7 for a metal's p."}, "notes": ["Our DFT code projects the states on free atoms' orbitals, made orthogonal by Löwdin's method, and our own script averages over energy, so counts and shares are approximate.", "A shell's centre is the mean energy of the middle 80% of its filled states, over all its element's atoms, and its marks are the means around their 10% and 90% points. Its count includes its share of the bonds, so a formally empty shell has one too.", "What a shell has below the lowest energy that is counted, as in the 2s bands of N, O and F, is left out, so its count can be short.", "Energies are from the valence-band top, and states are counted down to −12 eV. A shell may have gaps between its marks, so its centre is a mean and needn't be a level. Weight in a distant band can pull a mark far out, and the centre too.", "The shares of the highest filled and the lowest empty state are means over any states that are degenerate with them. Those within 0.3 eV can differ, since a flatter band nearby can outweigh that state.", "The rest of the states lies in shells that aren't named, such as most elements' outer s, or in no orbital, as between the atoms. Most metals' empty p shells aren't projected on, so their neighbours' counts and shares take in part of that weight.", "The empty d shell of Sr is projected on for the shares, and not for the counts.", "The d shell of Sr is wide enough to take in part of the neighbours' states, so its weight in the filled states can be too high.", "The remaining notes are on the crystal's structure and ground state.", "In our tests on thirteen oxides of pentavalent V, the gap in r²SCAN was from 13% narrower than the measured one to 30% wider, and more often wider."], "values": {"filled_shells": {"V 3d": {"electrons_per_atom": 3.0, "centre_eV": -2.77, "lower_mark_eV": -3.4, "upper_mark_eV": -2.0}, "O 2p": {"electrons_per_atom": 5.0, "centre_eV": -1.68, "lower_mark_eV": -3.1, "upper_mark_eV": -0.3}}, "shares_within_0.3_eV_of_the_valence_band_top_percent": {"O 2p": 97, "Sr 4d": 1, "the rest": 1}, "shares_within_0.3_eV_of_the_conduction_band_bottom_percent": {"V 3d": 69, "O 2p": 22, "Sr 4d": 5, "the rest": 4}, "shares_of_the_highest_filled_state_percent": {"O 2p": 99, "the rest": 1}, "shares_of_the_lowest_empty_state_percent": {"V 3d": 70, "O 2p": 16, "Sr 4d": 9, "the rest": 5}}, "structure": {"cell": {"a": 5.609, "c": 20.119}, "sites": [["Sr", "3a", 0, 0, 0], ["Sr", "6c", 0, 0, 0.202], ["V", "6c", 0, 0, 0.4061], ["O", "6c", 0, 0, 0.322], ["O", "18h", 0.1659, 0.8341, 0.5652]], "relaxed_in": "r²SCAN", "starting_structure": "a measured one from the Crystallography Open Database"}, "ground_state": {"method": "r²SCAN", "program": "our DFT code", "energy_above_hull_meV_per_atom": 0, "magnetic_order": "none"}, "run_times": {"this_property": ["Our DFT code, r²SCAN single point with density of states, 2 runs (13 atoms, 6×6×6 k-mesh, 12×12×12 k-mesh for the density of states): 9 to 16 s each on 16 vCPUs (AMD EPYC).", "Of these, the runs added for the analysis of the shells used 2.4 vCPU-minutes.", "Of these, the runs added for the analysis of the band edges used 4.3 vCPU-minutes."]}}